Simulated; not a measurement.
{"material": "amorphous Ge₉Se₉₁", "family": "selector and phase-change alloys", "design": {"base": "Se", "second": "Ge", "second_percent": 9, "third": null, "third_percent": 0, "fourth": null, "fourth_percent": 0}, "nominal_atomic_percent": {"Ge": 9.0, "Se": 91.0}, "method": "One cell of this glass, which learned potentials quenched from the melt and DFT then relaxed. One cell's values scatter about the glass's. The melts were cooled under a load, which was chosen to bring six trial glasses near their measured densities. So fast a quench leaves more disorder than a real glass has, and the composition may really crystallise or unmix. VASP then calculated the cells in r²SCAN+rVV10 at one k-point, without spin. A cell counts as relaxed if no force is over 0.15 eV/Å. A learned potential proposes how the ions follow a strain or a field, and directions in which it slides are pinned. That can leave one cell's modulus a fifth too high. The moduli are Voigt's averages, an upper bound. Neighbours are counted within 0.4 Å of the sum of their covalent radii but not across four-membered rings, and their means are over the atoms. The mean bond length averages each kind of bond's median. The formation energy is from the elements' crystals and molecules, whose runs had their own cutoff and k-meshes, with no correction. The electrons' responses are plain r²SCAN's. The spectrum is of independent electrons on a finer mesh, with the empty bands raised by HSE06's shift. Tauc's line is fitted where α is 100,000 to 400,000 per cm. The index is at 1550 nm, from that spectrum alone. The index leaves out the defects' absorption, below the Tauc gap or under 0.25 eV in r²SCAN. A nearly gapless cell's index can be a fifth from the others'.", "check_against_measurements": {"summary": "Against measurements on chalcogenide films and glasses, this method's mean error, and its root-mean-square error in a change, were: density 3% low and 4% (32 cases, and 1 with no value); Young's modulus 14% low and 20% (32 cases); index 7% high and 11% (18 cases); dielectric constant κ 4% high and 24% (8 cases, and 2 with no value); Tauc gap 22% low and 29% (27 cases). Over amorphous materials of all sorts, they were 1% high and 2% for 50 bond lengths, and 1% high and 13% for 53 coordination numbers. Between like materials the Tauc gap did no better than predicting no change. There were too few cases to judge dielectric constant κ. No formation energy or thermal conductivity was compared.", "properties": {"density": {"bar": "met", "least_change_taken_as_resolved": "10%"}, "Young's modulus": {"bar": "missed, with an error in a change of 20%, against a bar of 13% and 44% for predicting no change", "least_change_taken_as_resolved": "22%"}, "refractive index": {"bar": "missed, with an error in a change of 11%, against a bar of 3.5% and 22% for predicting no change", "least_change_taken_as_resolved": "13%"}, "mean bond length": {"bar": "missed, with an error in a change of 2.7% among films, against a bar of 2% and 22% for predicting no change", "least_change_taken_as_resolved": "4%"}, "mean coordination number": {"bar": "missed, with an error in a change of 13% (15% among films), against a bar of 10% and 69% for predicting no change", "least_change_taken_as_resolved": "17%"}}, "failed": {"Tauc gap, between like materials": "an error in a change of 29%, against a bar of 9% and 24% for predicting no change"}}, "atoms_in_the_cell": {"Ge": 9, "Se": 91}, "density_g_per_cm3": 4.179, "youngs_modulus_gpa": 12.13, "mean_coordination": 2.18, "mean_bond_length_angstrom": 2.366, "formation_energy_ev_per_atom": 0.006, "static_dielectric_constant": 7.344, "refractive_index": 2.526, "tauc_gap_ev": 1.615, "bulk_modulus_gpa": 10.063, "shear_modulus_gpa": 4.669, "electronic_dielectric_constant": 6.341, "hse06_gap_between_levels_at_gamma_ev": 1.852, "failures": [], "structure_from_the_learned_potential": {"cubic_cell_side_angstrom": 14.578, "positions_angstrom": {"Ge": [[1.089, 13.287, 11.405], [12.139, 0.362, 7.009], [2.503, 6.352, 9.374], [7.774, 8.214, 3.799], [0.304, 10.71, 12.89], [6.764, 11.345, 2.401], [10.216, 9.425, 5.803], [10.754, 8.13, 9.299], [3.111, 6.016, 6.026]], "Se": [[5.687, 14.514, 3.501], [2.461, 3.314, 0.199], [8.832, 4.915, 1.123], [12.884, 14.486, 2.788], [8.456, 9.681, 2.087], [7.23, 12.923, 4.158], [10.019, 2.136, 2.887], [0.5, 12.924, 5.905], [1.196, 3.192, 9.15], [10.681, 0.537, 11.503], [6.482, 9.317, 5.479], [6.369, 6.691, 2.697], [2.944, 5.183, 1.495], [12.968, 9.283, 3.827], [1.055, 1.911, 1.547], [1.577, 6.974, 0.751], [2.435, 11.412, 8.494], [9.216, 8.161, 12.283], [1.463, 0.872, 12.37], [10.35, 13.38, 9.888], [12.387, 5.546, 6.235], [14.221, 0.558, 5.864], [13.551, 4.519, 14.127], [8.765, 1.842, 11.627], [4.66, 8.631, 14.061], [5.003, 1.335, 13.226], [12.172, 8.208, 1.891], [12.1, 13.919, 0.611], [0.665, 12.116, 3.741], [5.328, 3.448, 12.029], [5.421, 3.282, 2.548], [12.788, 2.348, 13.626], [3.271, 2.068, 9.595], [5.898, 12.678, 8.298], [1.295, 6.703, 7.372], [8.123, 5.476, 13.588], [8.228, 10.658, 6.332], [5.754, 5.112, 13.541], [11.759, 9.41, 7.578], [1.869, 14.354, 0.993], [10.429, 14.387, 5.436], [0.641, 9.145, 9.912], [12.485, 5.412, 3.875], [10.32, 12.459, 0.855], [11.492, 5.026, 11.12], [6.284, 4.764, 4.14], [14.163, 8.654, 11.921], [5.141, 14.565, 11.353], [10.359, 9.755, 10.984], [9.674, 2.719, 0.654], [2.632, 7.666, 13.375], [4.085, 11.989, 6.971], [4.698, 10.233, 2.823], [2.99, 7.386, 4.076], [12.485, 6.51, 9.614], [2.454, 11.568, 12.337], [13.52, 12.449, 11.991], [5.151, 6.584, 7.117], [8.412, 13.975, 0.627], [7.843, 2.169, 6.535], [12.392, 10.021, 0.422], [14.032, 1.892, 11.686], [4.591, 2.696, 6.087], [3.646, 1.098, 7.525], [6.664, 12.461, 0.279], [9.639, 7.289, 4.934], [1.355, 13.459, 9.022], [12.354, 2.19, 3.045], [10.773, 3.898, 6.718], [12.429, 13.38, 8.812], [0.132, 10.475, 0.651], [11.354, 10.883, 4.322], [6.394, 11.201, 11.536], [11.757, 5.81, 13.307], [1.3, 4.855, 10.793], [11.759, 2.391, 8.202], [6.859, 10.759, 9.255], [2.606, 13.241, 2.892], [6.931, 1.512, 2.156], [2.676, 3.774, 5.286], [2.9, 8.531, 10.221], [8.692, 6.949, 8.867], [0.118, 4.92, 3.343], [4.598, 5.286, 8.999], [8.525, 14.477, 6.783], [8.74, 3.574, 10.008], [7.488, 7.731, 10.761], [3.895, 10.554, 0.634], [0.68, 7.173, 4.035], [7.014, 2.817, 8.616], [7.206, 13.393, 11.557]]}}, "structure_relaxed_by_dft": {"cubic_cell_side_angstrom": 14.605, "positions_angstrom": {"Ge": [[1.12, 13.412, 11.415], [12.176, 0.369, 7.049], [2.546, 6.37, 9.397], [7.786, 8.221, 3.662], [0.366, 10.828, 12.943], [6.807, 11.405, 2.329], [10.096, 9.379, 5.821], [10.659, 8.165, 9.381], [3.178, 5.967, 6.021]], "Se": [[5.767, 14.544, 3.512], [2.367, 3.267, 0.175], [8.912, 4.829, 1.102], [12.919, 14.511, 2.847], [8.477, 9.706, 1.97], [7.331, 12.941, 4.1], [9.992, 2.053, 2.908], [0.517, 12.971, 5.916], [1.276, 3.211, 9.103], [10.67, 0.537, 11.501], [6.397, 9.298, 5.283], [6.423, 6.645, 2.566], [2.974, 5.166, 1.411], [12.959, 9.297, 3.934], [0.981, 1.919, 1.594], [1.63, 6.964, 0.69], [2.419, 11.469, 8.559], [9.126, 8.162, 12.439], [1.489, 0.991, 12.349], [10.39, 13.381, 9.917], [12.41, 5.589, 6.275], [14.261, 0.574, 5.886], [13.549, 4.541, 14.136], [8.717, 1.803, 11.62], [4.736, 8.623, 14.019], [4.894, 1.212, 13.182], [12.343, 8.246, 1.898], [12.2, 13.94, 0.659], [0.636, 12.169, 3.723], [5.111, 3.413, 12.178], [5.349, 3.249, 2.672], [12.827, 2.348, 13.68], [3.329, 2.046, 9.595], [5.944, 12.669, 8.359], [1.378, 6.718, 7.371], [8.133, 5.353, 13.593], [8.081, 10.558, 6.357], [5.777, 4.975, 13.738], [11.582, 9.511, 7.646], [1.821, 14.404, 1.002], [10.427, 14.359, 5.53], [0.634, 9.176, 9.942], [12.548, 5.463, 3.902], [10.357, 12.56, 0.921], [11.476, 5.043, 11.123], [6.352, 4.793, 4.115], [14.192, 8.772, 11.978], [5.206, 14.546, 11.267], [10.282, 9.744, 11.119], [9.786, 2.642, 0.654], [2.694, 7.696, 13.33], [4.107, 11.989, 7.057], [4.727, 10.299, 2.705], [3.087, 7.35, 4.061], [12.441, 6.582, 9.638], [2.501, 11.669, 12.297], [13.597, 12.58, 12.077], [5.23, 6.472, 7.136], [8.455, 14.049, 0.573], [7.941, 2.26, 6.486], [12.536, 10.12, 0.52], [14.039, 1.949, 11.701], [4.55, 2.583, 6.014], [3.611, 1.055, 7.521], [6.74, 12.494, 0.192], [9.59, 7.257, 4.878], [1.297, 13.517, 9.015], [12.317, 2.187, 3.155], [10.8, 3.94, 6.766], [12.507, 13.462, 8.884], [0.256, 10.586, 0.692], [11.277, 10.848, 4.365], [6.535, 11.233, 11.641], [11.712, 5.788, 13.318], [1.283, 4.846, 10.759], [11.818, 2.41, 8.223], [6.853, 10.724, 9.323], [2.583, 13.267, 2.881], [6.874, 1.538, 2.071], [2.657, 3.753, 5.249], [2.905, 8.567, 10.242], [8.633, 6.924, 9.038], [0.142, 4.969, 3.354], [4.667, 5.332, 9.119], [8.512, 14.584, 6.841], [8.66, 3.565, 10.041], [7.408, 7.733, 10.919], [4.01, 10.62, 0.475], [0.773, 7.228, 4.037], [6.995, 2.874, 8.535], [7.312, 13.425, 11.562]]}}, "run_times": ["melt and quench on a learned NEP in LAMMPS, and an anneal on PET-MAD-S 1.6, 6 runs (100 atoms): 666 to 1,115 s each on 4 vCPUs (AMD EPYC, Intel Xeon).", "r²SCAN+rVV10 relaxation in VASP, 6 runs (100 atoms): 445 to 2,414 s each on 16 vCPUs (AMD EPYC, Intel Xeon).", "r²SCAN response to a field in VASP, 4 runs (100 atoms): 1,702 to 2,681 s each on 16 vCPUs (AMD EPYC).", "r²SCAN+rVV10 force constants in VASP, 4 runs (100 atoms): 640 to 762 s each on 16 vCPUs (AMD EPYC).", "r²SCAN+rVV10 elastic constants in VASP, 6 runs (100 atoms): 653 to 1,167 s each on 16 vCPUs (AMD EPYC, Intel Xeon).", "HSE06 levels in VASP, 4 runs (100 atoms): 159 to 277 s each on 16 vCPUs (AMD EPYC).", "r²SCAN optical spectrum in VASP, 4 runs (100 atoms): 412 to 690 s each on 16 vCPUs (AMD EPYC, Intel Xeon)."]}